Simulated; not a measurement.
{"formula": "Ti4SiN3", "space_group": "P6_3/mmc", "property": "orbital make-up of the electronic states", "method": {"name": "r²SCAN, with Löwdin's projections of the states", "program": "our DFT code", "known_error": "In our tests on 61 crystals, our DFT code and VASP agreed within 0.05 eV on a centre and 1 point on a share nine times in ten, but another choice of orbitals often changes a share by 10 to 60% of itself, and typically moves a centre by 0.1 eV, or by 0.3 for an early metal's d and 0.7 for a metal's p."}, "notes": ["Our DFT code projects the states on free atoms' orbitals, made orthogonal by Löwdin's method, and our own script averages over energy, so counts and shares are approximate.", "A shell's centre is the mean energy of the middle 80% of its filled states, over all its element's atoms, and its marks are the means around their 10% and 90% points. Its count includes its share of the bonds, so a formally empty shell has one too.", "What a shell has below the lowest energy that is counted, as in the 2s bands of N, O and F, is left out, so its count can be short.", "Energies are from the Fermi level, and states are counted down to −12 eV. A shell may have gaps between its marks, so its centre is a mean and needn't be a level. Weight in a distant band can pull a mark far out, and the centre too.", "Densities of states are of both spins, and are converged to about 5%, except beside narrow peaks and in dips. Those at the Fermi level are averaged over about 0.1 eV, so beside a steep edge they take in its tail.", "The rest of the states lies in shells that aren't named, such as most elements' outer s, or in no orbital, as between the atoms. Most metals' empty p shells aren't projected on, so their neighbours' counts and shares take in part of that weight."], "structure": {"cell": {"a": 2.99, "c": 22.506}, "sites": [["Ti", "4e", 0, 0, 0.1604], ["Ti", "4f", "1/3", "2/3", 0.0552], ["Si", "2c", "1/3", "2/3", 0.25], ["N", "2a", 0, 0, 0], ["N", "4f", "1/3", "2/3", 0.6088]], "relaxed_in": "r²SCAN", "starting_structure": "a calculated one from the Open Quantum Materials Database"}, "values": {"filled_shells": {"Ti 3d": {"electrons_per_atom": 2.6, "centre_eV": -3.62, "lower_mark_eV": -6.8, "upper_mark_eV": -0.6}, "Si 3p": {"electrons_per_atom": 2.9, "centre_eV": -3.93, "lower_mark_eV": -8.2, "upper_mark_eV": -1.9}, "N 2p": {"electrons_per_atom": 4.2, "centre_eV": -5.74, "lower_mark_eV": -7.2, "upper_mark_eV": -4.1}}, "states_at_the_fermi_level_per_eV_per_atom": 0.45, "mean_states_per_eV_per_atom_in_ranges_from_the_fermi_level": {"−1.5 to 0 eV": 0.31, "−0.3 to 0 eV": 0.34, "0 to 0.3 eV": 0.57, "0 to 1.5 eV": 0.76}, "shares_at_the_fermi_level_percent": {"Ti 3d": 80, "N 2p": 9, "Si 3p": 7, "the rest": 4}, "states_at_the_fermi_level_per_eV_per_atom_of_its_element": {"Ti 3d": 0.71, "Si 3p": 0.24, "N 2p": 0.11}}, "ground_state": {"method": "r²SCAN", "program": "our DFT code", "energy_above_hull_meV_per_atom": 32, "magnetic_order": "none"}, "notes_on_the_results": {"notes": ["Within 1.5 eV of the Fermi level the density of states, per eV and atom and averaged over about 0.1 eV, is highest (1.16) at the upper end of that range. Within 1.5 eV of the Fermi level it is lowest (0.17) at −0.65 eV."]}, "run_times": {"this_property": ["Our DFT code, r²SCAN single point with density of states (16 atoms, 588 k-points, 1,875-point k-mesh for the density of states): 18 s on 16 vCPUs (AMD EPYC)."]}}